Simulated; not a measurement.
{"formula": "CaMgSc4S8", "space_group": "R3m", "property": "orbital make-up of the electronic states", "method": {"name": "r²SCAN, with Löwdin's projections of the states", "program": "our DFT code", "known_error": "In our tests on 61 crystals, our DFT code and VASP agreed within 0.05 eV on a centre and 1 point on a share nine times in ten, but another choice of orbitals often changes a share by 10 to 60% of itself, and typically moves a centre by 0.1 eV, or by 0.3 for an early metal's d and 0.7 for a metal's p."}, "notes": ["Our DFT code projects the states on free atoms' orbitals, made orthogonal by Löwdin's method, and our own script averages over energy, so counts and shares are approximate.", "A shell's centre is the mean energy of the middle 80% of its filled states, over all its element's atoms, and its marks are the means around their 10% and 90% points. Its count includes its share of the bonds, so a formally empty shell has one too.", "Energies are from the valence-band top, and states are counted down to −17 eV. A shell may have gaps between its marks, so its centre is a mean and needn't be a level. Weight in a distant band can pull a mark far out, and the centre too.", "The shares of the highest filled and the lowest empty state are means over any states that are degenerate with them. Those within 0.3 eV can differ, since a flatter band nearby can outweigh that state.", "The rest of the states lies in shells that aren't named, such as most elements' outer s, or in no orbital, as between the atoms. Most metals' empty p shells aren't projected on, so their neighbours' counts and shares take in part of that weight.", "The empty d shell of Ca is projected on for the shares, and not for the counts.", "The d shells of Ca and Sc are wide enough to take in part of the neighbours' states, so their weight in the filled states can be too high.", "The remaining notes are on the crystal's structure and ground state.", "The gap in r²SCAN is typically 20 to 30% too narrow, by our tests."], "structure": {"cell": {"a": 7.682, "c": 18.828}, "sites": [["Ca", "3a", 0, 0, 0], ["Mg", "3a", 0, 0, 0.3754], ["Sc", "3a", 0, 0, 0.7551], ["Sc", "9b", 0.1626, 0.8374, 0.2122], ["S", "3a", 0, 0, 0.1402], ["S", "3a", 0, 0, 0.6215], ["S", "9b", 0.1572, 0.8428, 0.464], ["S", "9b", 0.1854, 0.8146, 0.955]], "relaxed_in": "r²SCAN", "starting_structure": "a calculated one from the Alexandria database"}, "values": {"filled_shells": {"Sc 3d": {"electrons_per_atom": 1.5, "centre_eV": null, "lower_mark_eV": null, "upper_mark_eV": -0.7}, "S 3p": {"electrons_per_atom": 5.0, "centre_eV": -1.58, "lower_mark_eV": -3.0, "upper_mark_eV": -0.3}}, "shares_within_0.3_eV_of_the_valence_band_top_percent": {"S 3p": 90, "Sc 3d": 5, "Ca 3d": 2, "the rest": 2}, "shares_within_0.3_eV_of_the_conduction_band_bottom_percent": {"Sc 3d": 88, "S 3p": 4, "Ca 3d": 2, "the rest": 6}, "shares_of_the_highest_filled_state_percent": {"S 3p": 89, "Sc 3d": 5, "Ca 3d": 4, "the rest": 2}, "shares_of_the_lowest_empty_state_percent": {"Sc 3d": 88, "Ca 3d": 3, "S 3p": 3, "the rest": 6}}, "ground_state": {"method": "r²SCAN", "program": "our DFT code", "energy_above_hull_meV_per_atom": 112, "magnetic_order": "none"}, "notes_on_the_results": {"notes": ["Part of Sc 3d lies far down, among the s bands, which pull its lower mark down to −8.4 eV, and can pull its centre too, which comes out at −2.15 eV, so neither is given as a value."]}, "run_times": {"this_property": ["Our DFT code, r²SCAN single point with density of states, 2 runs (14 atoms, 4×4×4 k-mesh, 9×9×9 k-mesh for the density of states): 18 to 24 s each on 16 vCPUs (AMD EPYC).", "Of these, the runs added for the analysis of the shells (methods run: r²SCAN) used 4.8 vCPU-minutes.", "Of these, the runs added for the analysis of the band edges (methods run: r²SCAN) used 6.4 vCPU-minutes.", "A calculation may also rest on runs that weren't added for it."]}}